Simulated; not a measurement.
{"formula": "Bi2CdNpO8", "space_group": "Cmmm", "property": "magnetic ordering temperature, exchange couplings and magnons", "method": {"name": "r²SCAN linear response, with a classical Monte Carlo", "program": "The DFT code and UppASD 6.0.2", "known_error": "Our tests had too few crystals with such spins to give its error, but a weak ferromagnet's temperature can be over ten times too high."}, "notes": ["These values belong to the calculated collinear order, which may well not be the real one, and another order would have others.", "The spins are turned slightly, with all the electrons free to relax, and the energy is mapped on E = −Σ J e·e over pairs of unit vectors, so a positive J favours parallel spins.", "The response is on a k-mesh of 500 points, with 132 empty bands and a smearing of 0.1 eV.", "The Curie–Weiss temperature is much rougher than an ordering temperature, and can have the wrong sign where couplings compete.", "The remaining notes are on the crystal's structure and ground state.", "A partly filled 5f shell has several states in r²SCAN, and a calculation can end in one that is up to 0.1 eV per atom above the lowest, with another gap and another ranking of the magnetic orders.", "The ground state's moments on neptunium are the spins alone, without the orbital moments that spin–orbit coupling brings. The real moments on neptunium, and their order, may be quite different, or they may vanish.", "r²SCAN can give a metal moments that are too large, or that the real one lacks, and can choose the wrong order."], "caution": "Some of these results are doubtful; see the notes after them.", "values": {"curie_temperature_K": null}, "structure": {"cell": {"a": 7.127, "b": 7.175, "c": 6.954}, "sites": [["Bi", "4k", 0, 0, 0.2463], ["Cd", "2b", 0.5, 0, 0], ["Np", "2c", 0.5, 0, 0.5], ["O", "4g", 0.19, 0, 0], ["O", "4h", 0.1972, 0, 0.5], ["O", "8n", 0, 0.3106, 0.2822]], "relaxed_in": "r²SCAN", "starting_structure": "a calculated one from the Alexandria database"}, "ground_state": {"method": "r²SCAN", "program": "dft", "energy_above_hull_meV_per_atom": 74, "magnetic_order": "ferromagnetic", "kind_of_order_is_decided_in_this_method": false}, "notes_on_the_results": {"notes": ["Because of the f moments of Np, none of the figures below is given as a value.", "An oxide or a halide without a gap is often a false metal, whose couplings can be far from the real crystal's.", "In this calculation it is a metal. Its spins are Np 1.11 μB, with what they induce around them. Spin–orbit coupling is left out, and the functional describes the f moments of Np badly, so what follows may be far from the truth.", "The chief couplings in meV, each with the first atom's number of such neighbours: Np–Np +0.03 (4 at 5.06 Å), +0.39 (2 at 6.95 Å), +0.22 (2 at 7.13 Å), −0.30 (2 at 7.18 Å), −0.04 (8 at 8.60 Å), +0.10 (4 at 9.96 Å). They are chosen by strength, number and nearness, and the strongest left out is Np–Np +0.12 (2 at 13.91 Å).", "All of one atom's couplings add up to: Np +0.53 meV. The model fades them out between 7 and 14 Å, and each sum is of the faded ones, though the chief couplings are given whole. Couplings that aren't listed change these sums markedly.", "Cooled in UppASD, the model ends in a spiral or canted state, 0.84 meV per spin below this order. That gain is 76.0% of the cooled state's energy. In that state the Np–Np pairs at 7.18 Å that are parallel in this order have a mean cosine of −1.00, and the Np–Np pairs at 8.60 Å that are parallel in this order have a mean cosine of 0.00.", "In a classical Monte Carlo (UppASD) the cooled state orders at 6.5 K, against 8.6 K in mean field. That state isn't the collinear order that was calculated. Couplings from small turns may not hold so far from the calculated order, so they suggest only that turning some spins would lower it. Moments this small change their size as they turn, which the model leaves out, so the temperatures may be wrong by a factor of two or more. The Curie–Weiss temperature is +2.1 K.", "The remaining notes are on the crystal's structure and ground state.", "The magnetic order is undecided, since the lowest states are too close to rank with confidence.", "r²SCAN puts the filled 5f levels of neptunium too high and the empty ones too low, which can close a gap, and then makes its magnetic order unreliable. Such salts are usually insulators, so the real crystal may well have a gap."]}, "run_times": {"this_property": ["r²SCAN single point (12 atoms, 96 k-points, spin-polarised, light settings): 43 s on 4 vCPUs (Intel Xeon).", "r²SCAN single point with exchange couplings (12 atoms, 500 k-points, spin-polarised): 8.7 min on 16 vCPUs (Intel Xeon).", "UppASD, classical Heisenberg Monte Carlo temperature scan with the model's ground state (1 spin and 32 couplings per cell, supercells of some thousands of spins): 38 s on 16 vCPUs (AMD EPYC).", "Together these used 2.5 vCPU-hours."]}}